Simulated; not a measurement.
{"formula": "Ta2PtS6", "space_group": "C2/m", "property": "relaxed structure and formation energy", "method": {"name": "r²SCAN+rVV10", "program": "dft", "known_error": "On layered crystals in our tests, it missed measured formation enthalpies by 0.08 eV per atom and volumes by 1.9% on average. Its competing phases and elements may have used one too. Put on one zero, their energies agreed within 0.13 meV per atom in nine of ten, but about one magnetic run in fifty ended in another state."}, "notes": ["A learned potential took the relaxation's first steps, and DFT finished it. No distortion of lower symmetry was looked for, except any that an order of spins or orbitals brings, so the crystal may be unstable against one.", "The values with spin–orbit coupling rest on a further run, with no atom moved. All the others leave it out.", "The hull is built from a list of measured and predicted phases of these elements, in the same method. Most of those were relaxed by a learned potential and then loosely by DFT, which in a few left the potential's cell as it was.", "In our tests the cohesive energies of 22 transition metals missed by 0.4 eV per atom on average, and a compound carries its elements' errors in proportion.", "The states at the Fermi level are averaged over about 0.1 eV.", "A label such as S1 counts that element's sites, in the structure's order.", "The formation energy is relative to fcc Pt, bcc Ta and orthorhombic S₈.", "Our list of phases has no other structure of this formula, so none was compared."], "values": {"formation_energy_eV_per_atom": -0.995, "energy_above_hull_meV_per_atom": 0, "cohesive_energy_eV_per_atom": 5.58, "band_gap_eV": 0.0, "states_at_fermi_level_per_eV_per_atom": 0.11, "unenhanced_sommerfeld_coefficient_mJ_per_K2_per_mol_of_atoms": 0.27, "density_g_per_cm3": 7.1, "volume_Å3_per_atom": 19.48, "magnetic_order": "none", "formation_energy_with_spin_orbit_eV_per_atom": -0.985, "band_gap_with_spin_orbit_eV": 0.0, "states_at_fermi_level_with_spin_orbit_per_eV_per_atom": 0.12, "dimensions_of_bonding": 2, "is_polar": false, "nearest_neighbours_Å": {"Pt–S": 2.33, "Ta–S": 2.48}, "neighbours": {"Pt": "4 S (2 at 2.33 and 2 at 2.34 Å) and 4 Ta at 3.23 Å [PtS₄ square, angles 83 to 97°]", "Ta": "7 S (4 at 2.48, 2 at 2.49 and 1 at 2.61 Å) and 2 Pt at 3.23 Å", "S1": "1 Pt at 2.34 Å and 2 Ta at 2.49 Å", "S2": "1 Pt at 2.33 Å and 2 Ta at 2.48 Å", "S3": "3 Ta (2 at 2.48 and 1 at 2.61 Å)"}, "shortest_distances_of_other_pairs_Å": {"Pt–Pt": 3.28, "Ta–Ta": 3.28}, "lowest_mixture_of_other_formulas": [{"formula": "Ta2Pt3S8", "space_group": "Pbam", "share_of_atoms": 0.481, "formation_energy_eV_per_atom": -0.865, "structure_is_from": "the Materials Project"}, {"formula": "TaS3", "space_group": "P2_1/m", "share_of_atoms": 0.296, "formation_energy_eV_per_atom": -0.964, "structure_is_from": "the Materials Project"}, {"formula": "TaS2", "space_group": "P6_3/mmc", "share_of_atoms": 0.222, "formation_energy_eV_per_atom": -1.209, "structure_is_from": "the Materials Project"}], "energy_above_that_mixture_meV_per_atom": -24}, "structure": {"cell": {"a": 11.933, "b": 3.276, "c": 9.978, "beta": 115.95}, "sites": [["Pt", "2a", 0, 0, 0], ["Ta", "4i", 0.3164, 0, 0.7067], ["S", "4i", 0.0119, 0, 0.2405], ["S", "4i", 0.2169, 0, 0.1275], ["S", "4i", 0.339, 0, 0.4586]], "relaxed_in": "r²SCAN+rVV10", "before_relaxation": {"source": "a calculated one from the Open Quantum Materials Database", "space_group": "C2/m", "cell": {"a": 13.375, "b": 3.284, "c": 10.544, "beta": 120.97}, "sites": [["Pt", "2a", 0, 0, 0], ["Ta", "4i", 0.3202, 0, 0.7064], ["S", "4i", 0.0208, 0, 0.2355], ["S", "4i", 0.205, 0, 0.1346], ["S", "4i", 0.3289, 0, 0.4641]]}}, "notes_on_the_results": {"notes": ["Through its 4 S, Pt shares edges with 4 Ta. Through its 7 S, Ta shares faces with 2 Ta, and edges with 2 Pt and 2 Ta.", "The strongest bonds, judged by their lengths, form layers, and the shortest contact between those is S–S at 3.40 Å.", "No lower state came from starting with parallel spins.", "It has no gap, as the valence and conduction bands overlap, by at least 0.32 eV.", "With spin–orbit coupling it has no gap, as the valence and conduction bands overlap by at least 0.36 eV. Without it there is none, as they overlap by at least 0.32 eV. The two overlaps come from different k-points, so a change in them needn't all be the coupling's."]}, "run_times": {"relaxation_and_ground_state": ["The learned potential PET-MAD, first guess at the structure, which DFT may not use (9 atoms): 11 s on 4 vCPUs (Intel Xeon).", "r²SCAN+rVV10 single point, 2 runs (9 atoms): 9 s (225 k-points, light settings) and 10 s (54 k-points, spin-polarised) on 4 vCPUs (AMD EPYC).", "r²SCAN+rVV10 single point, 2 runs (9 atoms, 225 k-points, spin-polarised, light settings): 10 s each on 16 vCPUs (AMD EPYC).", "r²SCAN+rVV10 relaxation, 2 runs (9 atoms): 13 s (525 k-points, 4 steps) and 15 s (225 k-points, 8 steps) on 16 vCPUs (AMD EPYC).", "r²SCAN+rVV10 single point with band energies, 3 runs (9 atoms, 288 k-points): from 7 s (bands at 67 k-points) to 22 s (bands at 1,215 k-points) on 16 vCPUs (AMD EPYC), summing to 42 s.", "r²SCAN+rVV10 single point with density of states (9 atoms, 108 k-points, 864-point k-mesh for the density of states): 14 s on 16 vCPUs (AMD EPYC).", "r²SCAN+rVV10+SOC single point with density of states (9 atoms, 108 k-points, 864-point k-mesh for the density of states): 26 s on 16 vCPUs (AMD EPYC).", "r²SCAN+rVV10+SOC single point with band energies (9 atoms, 108 k-points, bands at 11 k-points): 10 s on 16 vCPUs (AMD EPYC).", "Together these used 39 vCPU-minutes."]}}